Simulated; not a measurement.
{"formula": "C8H10Br2MnN4O2", "space_group": "C2/c", "property": "infrared spectrum", "method": {"name": "r²SCAN+rVV10, from the harmonic vibrations at Γ and the Born charges, with those charges from Berry phases, and with the electronic permittivity in HSE06", "program": "dft", "known_error": "In our tests of r²SCAN on 200 measured infrared and Raman lines of 41 crystals, half of the frequencies were within 1.6% and nine in ten within 7%, soft ones worst, but no intensity was compared with a measurement; none of those tests was on a magnet."}, "notes": ["In our tests HSE06's electronic permittivity was 5% below the measured one in MnO, and 7 to 25% below PBEsol+U's in four oxides.", "By symmetry, the optical modes are 40Ag + 41Bg, seen in Raman spectra alone; and 39Au + 39Bu, seen in infrared spectra alone.", "Only a few kinds of bond are examined in naming a mode's motion, so it may also stretch others.", "The lines are at their harmonic, transverse frequencies. Stability away from Γ wasn't calculated. Intensities are areas, averaged over directions and for a mole of the formula as it's written. A relative one has the largest as 100, and is null where symmetry forbids the line. Brackets give the direction of the field that is absorbed. Only the main shares of the kinetic energy are given.", "Harmonic stretches of bonds to H lie several per cent above the real ones.", "The remaining notes are on the crystal's structure and ground state.", "Without a U, the gap in r²SCAN+rVV10 of a compound with moments on an open d shell can be several times too narrow.", "r²SCAN+rVV10 can choose the wrong magnetic order, or give one to a crystal that really has none."], "values": {"infrared_active_lines": 78, "strongest_line_cm-1": 3640, "its_intensity_km_per_mol": 1543, "total_intensity_km_per_mol": 6797, "highest_polar_longitudinal_frequency_cm-1": 3659, "lines": [{"frequency_cm-1": 40, "symmetry": "Bg", "relative_intensity": null, "raman_active": true, "kinetic_energy": "Br 83%"}, {"frequency_cm-1": 52, "symmetry": "Ag", "relative_intensity": null, "raman_active": true, "kinetic_energy": "Br 87%"}, {"frequency_cm-1": 55, "symmetry": "Bu (⊥ b)", "relative_intensity": 0, "raman_active": false, "kinetic_energy": "Br 65%, O 20%"}, {"frequency_cm-1": 56, "symmetry": "Au (∥ b)", "relative_intensity": 0, "raman_active": false, "kinetic_energy": "Br 86%"}, {"frequency_cm-1": 64, "symmetry": "Bg", "relative_intensity": null, "raman_active": true, "kinetic_energy": "Br 69%, O 20%"}, {"frequency_cm-1": 67, "symmetry": "Ag", "relative_intensity": null, "raman_active": true, "kinetic_energy": "Br 81%"}, {"frequency_cm-1": 72, "symmetry": "Au (∥ b)", "relative_intensity": 0, "raman_active": false, "kinetic_energy": "Br 50%, O 16%"}, {"frequency_cm-1": 76, "symmetry": "Bu (⊥ b)", "relative_intensity": 2, "raman_active": false, "kinetic_energy": "Br 38%, C 30%"}, {"frequency_cm-1": 80, "symmetry": "Bg", "relative_intensity": null, "raman_active": true, "kinetic_energy": "Br 60%, Mn 19%"}, {"frequency_cm-1": 86, "symmetry": "Bg", "relative_intensity": null, "raman_active": true, "kinetic_energy": "C 54%, Br 22%", "motion": "turns C₈H₆N₄ groups"}, {"frequency_cm-1": 92, "symmetry": "Bu (⊥ b)", "relative_intensity": 0, "raman_active": false, "kinetic_energy": "C 32%, Br 23%, O 21%"}, {"frequency_cm-1": 96, "symmetry": "Au (∥ b)", "relative_intensity": 0, "raman_active": false, "kinetic_energy": "O 32%, C 29%, Br 28%"}, {"frequency_cm-1": 97, "symmetry": "Ag", "relative_intensity": null, "raman_active": true, "kinetic_energy": "Br 35%, C 27%, Mn 16%"}, {"frequency_cm-1": 98, "symmetry": "Bg", "relative_intensity": null, "raman_active": true, "kinetic_energy": "O 76%", "motion": "shifts H₂O groups"}, {"frequency_cm-1": 98, "symmetry": "Bu (⊥ b)", "relative_intensity": 0, "raman_active": false, "kinetic_energy": "O 34%, C 25%, Br 18%"}, {"frequency_cm-1": 99, "symmetry": "Ag", "relative_intensity": null, "raman_active": true, "kinetic_energy": "C 49%, Br 20%", "motion": "turns C₈H₆N₄ groups"}, {"frequency_cm-1": 100, "symmetry": "Au (∥ b)", "relative_intensity": 0, "raman_active": false, "kinetic_energy": "C 57%, N 20%", "motion": "shifts C₈H₆N₄ groups"}, {"frequency_cm-1": 113, "symmetry": "Bu (⊥ b)", "relative_intensity": 0, "raman_active": false, "kinetic_energy": "Br 47%, C 20%, N 15%"}, {"frequency_cm-1": 121, "symmetry": "Ag", "relative_intensity": null, "raman_active": true, "kinetic_energy": "O 69%", "motion": "shifts H₂O groups"}, {"frequency_cm-1": 123, "symmetry": "Bg", "relative_intensity": null, "raman_active": true, "kinetic_energy": "C 50%, Br 23%", "motion": "turns C₈H₆N₄ groups"}, {"frequency_cm-1": 126, "symmetry": "Au (∥ b)", "relative_intensity": 0, "raman_active": false, "kinetic_energy": "C 37%, N 24%, O 24%"}, {"frequency_cm-1": 128, "symmetry": "Ag", "relative_intensity": null, "raman_active": true, "kinetic_energy": "C 52%, Br 27%", "motion": "turns C₈H₆N₄ groups"}, {"frequency_cm-1": 142, "symmetry": "Au (∥ b)", "relative_intensity": 0, "raman_active": false, "kinetic_energy": "C 28%, N 20%, Br 20%"}, {"frequency_cm-1": 143, "symmetry": "Bu (⊥ b)", "relative_intensity": 2, "raman_active": false, "kinetic_energy": "C 45%, N 21%, O 20%", "motion": "bends C₈H₆N₄ groups"}, {"frequency_cm-1": 147, "symmetry": "Bu (⊥ b)", "relative_intensity": 3, "raman_active": false, "kinetic_energy": "O 32%, C 31%, N 18%"}, {"frequency_cm-1": 149, "symmetry": "Ag", "relative_intensity": null, "raman_active": true, "kinetic_energy": "C 31%, O 29%, N 19%", "motion": "turns C₈H₆N₄ groups"}, {"frequency_cm-1": 150, "symmetry": "Bg", "relative_intensity": null, "raman_active": true, "kinetic_energy": "C 42%, N 32%", "motion": "turns C₈H₆N₄ groups"}, {"frequency_cm-1": 156, "symmetry": "Au (∥ b)", "relative_intensity": 0, "raman_active": false, "kinetic_energy": "O 35%, C 33%, N 17%"}, {"frequency_cm-1": 163, "symmetry": "Au (∥ b)", "relative_intensity": 2, "raman_active": false, "kinetic_energy": "Br 42%, C 29%"}, {"frequency_cm-1": 166, "symmetry": "Bg", "relative_intensity": null, "raman_active": true, "kinetic_energy": "O 63%, H 22%", "motion": "shifts H₂O groups"}, {"frequency_cm-1": 169, "symmetry": "Bg", "relative_intensity": null, "raman_active": true, "kinetic_energy": "O 75%", "motion": "shifts H₂O groups"}, {"frequency_cm-1": 172, "symmetry": "Bu (⊥ b)", "relative_intensity": 0, "raman_active": false, "kinetic_energy": "O 51%, C 16%", "motion": "shifts H₂O groups"}, {"frequency_cm-1": 182, "symmetry": "Au (∥ b)", "relative_intensity": 0, "raman_active": false, "kinetic_energy": "O 59%, C 15%", "motion": "shifts H₂O groups"}, {"frequency_cm-1": 183, "symmetry": "Ag", "relative_intensity": null, "raman_active": true, "kinetic_energy": "O 42%, Mn 35%"}, {"frequency_cm-1": 187, "symmetry": "Bu (⊥ b)", "relative_intensity": 0, "raman_active": false, "kinetic_energy": "O 31%, Mn 18%"}, {"frequency_cm-1": 189, "symmetry": "Ag", "relative_intensity": null, "raman_active": true, "kinetic_energy": "O 36%, Mn 23%, C 16%"}, {"frequency_cm-1": 192, "symmetry": "Bg", "relative_intensity": null, "raman_active": true, "kinetic_energy": "Mn 91%"}, {"frequency_cm-1": 192, "symmetry": "Ag", "relative_intensity": null, "raman_active": true, "kinetic_energy": "O 59%, Mn 18%", "motion": "shifts H₂O groups"}, {"frequency_cm-1": 194, "symmetry": "Au (∥ b)", "relative_intensity": 4, "raman_active": false, "kinetic_energy": "Mn 44%, C 32%"}, {"frequency_cm-1": 196, "symmetry": "Bu (⊥ b)", "relative_intensity": 3, "raman_active": false, "kinetic_energy": "Mn 51%, C 23%"}, {"frequency_cm-1": 204, "symmetry": "Bu (⊥ b)", "relative_intensity": 1, "raman_active": false, "kinetic_energy": "Mn 51%, C 26%"}, {"frequency_cm-1": 205, "symmetry": "Bg", "relative_intensity": null, "raman_active": true, "kinetic_energy": "Mn 57%, C 22%"}, {"frequency_cm-1": 211, "symmetry": "Au (∥ b)", "relative_intensity": 0, "raman_active": false, "kinetic_energy": "O 57%, N 17%", "motion": "shifts H₂O groups"}, {"frequency_cm-1": 252, "symmetry": "Bg", "relative_intensity": null, "raman_active": true, "kinetic_energy": "N 49%, C 33%", "motion": "bends C₈H₆N₄ groups"}, {"frequency_cm-1": 253, "symmetry": "Ag", "relative_intensity": null, "raman_active": true, "kinetic_energy": "N 53%, C 36%", "motion": "bends C₈H₆N₄ groups"}, {"frequency_cm-1": 257, "symmetry": "Bu (⊥ b)", "relative_intensity": 6, "raman_active": false, "kinetic_energy": "C 39%, N 34%", "motion": "bends C₈H₆N₄ groups"}, {"frequency_cm-1": 261, "symmetry": "Au (∥ b)", "relative_intensity": 2, "raman_active": false, "kinetic_energy": "C 46%, N 38%", "motion": "bends C₈H₆N₄ groups"}, {"frequency_cm-1": 283, "symmetry": "Bg", "relative_intensity": null, "raman_active": true, "kinetic_energy": "H 81%", "motion": "turns H₂O groups"}, {"frequency_cm-1": 314, "symmetry": "Bu (⊥ b)", "relative_intensity": 13, "raman_active": false, "kinetic_energy": "H 81%", "motion": "turns H₂O groups"}, {"frequency_cm-1": 379, "symmetry": "Ag", "relative_intensity": null, "raman_active": true, "kinetic_energy": "C 63%, N 29%", "motion": "bends C₈H₆N₄ groups"}, {"frequency_cm-1": 381, "symmetry": "Bg", "relative_intensity": null, "raman_active": true, "kinetic_energy": "C 64%, N 30%", "motion": "bends C₈H₆N₄ groups"}, {"frequency_cm-1": 385, "symmetry": "Au (∥ b)", "relative_intensity": 0, "raman_active": false, "kinetic_energy": "H 90%", "motion": "turns H₂O groups"}, {"frequency_cm-1": 388, "symmetry": "Ag", "relative_intensity": null, "raman_active": true, "kinetic_energy": "H 88%", "motion": "turns H₂O groups"}, {"frequency_cm-1": 405, "symmetry": "Bu (⊥ b)", "relative_intensity": 12, "raman_active": false, "kinetic_energy": "H 71%", "motion": "turns H₂O groups"}, {"frequency_cm-1": 418, "symmetry": "Bu (⊥ b)", "relative_intensity": 1, "raman_active": false, "kinetic_energy": "N 40%, C 36%, H 24%", "motion": "bends C₈H₆N₄ groups"}, {"frequency_cm-1": 419, "symmetry": "Au (∥ b)", "relative_intensity": 0, "raman_active": false, "kinetic_energy": "N 61%, C 23%, H 16%", "motion": "bends C₈H₆N₄ groups"}, {"frequency_cm-1": 425, "symmetry": "Au (∥ b)", "relative_intensity": 0, "raman_active": false, "kinetic_energy": "C 68%, H 26%", "motion": "bends C₈H₆N₄ groups"}, {"frequency_cm-1": 428, "symmetry": "Bg", "relative_intensity": null, "raman_active": true, "kinetic_energy": "N 60%, C 25%", "motion": "bends C₈H₆N₄ groups"}, {"frequency_cm-1": 431, "symmetry": "Bu (⊥ b)", "relative_intensity": 6, "raman_active": false, "kinetic_energy": "C 46%, H 39%", "motion": "bends C₈H₆N₄ groups"}, {"frequency_cm-1": 431, "symmetry": "Bg", "relative_intensity": null, "raman_active": true, "kinetic_energy": "H 95%", "motion": "turns H₂O groups"}, {"frequency_cm-1": 435, "symmetry": "Ag", "relative_intensity": null, "raman_active": true, "kinetic_energy": "N 61%, C 21%, H 17%", "motion": "bends C₈H₆N₄ groups"}, {"frequency_cm-1": 496, "symmetry": "Ag", "relative_intensity": null, "raman_active": true, "kinetic_energy": "N 55%, C 37%", "motion": "bends C₈H₆N₄ groups"}, {"frequency_cm-1": 502, "symmetry": "Bg", "relative_intensity": null, "raman_active": true, "kinetic_energy": "N 55%, C 38%", "motion": "bends C₈H₆N₄ groups"}, {"frequency_cm-1": 530, "symmetry": "Ag", "relative_intensity": null, "raman_active": true, "kinetic_energy": "H 93%", "motion": "turns H₂O groups"}, {"frequency_cm-1": 535, "symmetry": "Au (∥ b)", "relative_intensity": 0, "raman_active": false, "kinetic_energy": "H 96%", "motion": "turns H₂O groups"}, {"frequency_cm-1": 541, "symmetry": "Bu (⊥ b)", "relative_intensity": 28, "raman_active": false, "kinetic_energy": "H 93%", "motion": "turns H₂O groups"}, {"frequency_cm-1": 548, "symmetry": "Bg", "relative_intensity": null, "raman_active": true, "kinetic_energy": "C 52%, H 41%", "motion": "bends C₈H₆N₄ groups"}, {"frequency_cm-1": 551, "symmetry": "Bg", "relative_intensity": null, "raman_active": true, "kinetic_energy": "H 86%", "motion": "turns H₂O groups"}, {"frequency_cm-1": 555, "symmetry": "Ag", "relative_intensity": null, "raman_active": true, "kinetic_energy": "C 60%, H 35%", "motion": "bends C₈H₆N₄ groups"}, {"frequency_cm-1": 594, "symmetry": "Au (∥ b)", "relative_intensity": 0, "raman_active": false, "kinetic_energy": "H 97%", "motion": "turns H₂O groups"}, {"frequency_cm-1": 596, "symmetry": "Ag", "relative_intensity": null, "raman_active": true, "kinetic_energy": "H 96%", "motion": "turns H₂O groups"}, {"frequency_cm-1": 661, "symmetry": "Ag", "relative_intensity": null, "raman_active": true, "kinetic_energy": "C 49%, N 46%", "motion": "bends C₈H₆N₄ groups"}, {"frequency_cm-1": 664, "symmetry": "Bg", "relative_intensity": null, "raman_active": true, "kinetic_energy": "C 48%, N 46%", "motion": "bends C₈H₆N₄ groups"}, {"frequency_cm-1": 681, "symmetry": "Bu (⊥ b)", "relative_intensity": 4, "raman_active": false, "kinetic_energy": "N 49%, C 46%", "motion": "bends C₈H₆N₄ groups"}, {"frequency_cm-1": 684, "symmetry": "Au (∥ b)", "relative_intensity": 2, "raman_active": false, "kinetic_energy": "N 49%, C 46%", "motion": "bends C₈H₆N₄ groups"}, {"frequency_cm-1": 698, "symmetry": "Au (∥ b)", "relative_intensity": 0, "raman_active": false, "kinetic_energy": "C 71%, N 24%", "motion": "bends C₈H₆N₄ groups"}, {"frequency_cm-1": 701, "symmetry": "Bu (⊥ b)", "relative_intensity": 2, "raman_active": false, "kinetic_energy": "C 70%, N 24%", "motion": "bends C₈H₆N₄ groups"}, {"frequency_cm-1": 770, "symmetry": "Bu (⊥ b)", "relative_intensity": 5, "raman_active": false, "kinetic_energy": "C 49%, N 33%, H 18%", "motion": "bends C₈H₆N₄ groups"}, {"frequency_cm-1": 771, "symmetry": "Au (∥ b)", "relative_intensity": 7, "raman_active": false, "kinetic_energy": "C 49%, N 32%, H 19%", "motion": "bends C₈H₆N₄ groups"}, {"frequency_cm-1": 806, "symmetry": "Bg", "relative_intensity": null, "raman_active": true, "kinetic_energy": "C 60%, N 32%", "motion": "bends C₈H₆N₄ groups"}, {"frequency_cm-1": 808, "symmetry": "Ag", "relative_intensity": null, "raman_active": true, "kinetic_energy": "C 61%, N 32%", "motion": "bends C₈H₆N₄ groups"}, {"frequency_cm-1": 830, "symmetry": "Bg", "relative_intensity": null, "raman_active": true, "kinetic_energy": "C 66%, N 28%", "motion": "bends C₈H₆N₄ groups"}, {"frequency_cm-1": 831, "symmetry": "Ag", "relative_intensity": null, "raman_active": true, "kinetic_energy": "C 67%, N 28%", "motion": "bends C₈H₆N₄ groups"}, {"frequency_cm-1": 855, "symmetry": "Au (∥ b)", "relative_intensity": 0, "raman_active": false, "kinetic_energy": "H 69%, C 23%", "motion": "bends C₈H₆N₄ groups"}, {"frequency_cm-1": 860, "symmetry": "Bu (⊥ b)", "relative_intensity": 1, "raman_active": false, "kinetic_energy": "H 71%, C 22%", "motion": "bends C₈H₆N₄ groups"}, {"frequency_cm-1": 871, "symmetry": "Bg", "relative_intensity": null, "raman_active": true, "kinetic_energy": "H 72%, C 28%", "motion": "bends C₈H₆N₄ groups"}, {"frequency_cm-1": 871, "symmetry": "Ag", "relative_intensity": null, "raman_active": true, "kinetic_energy": "H 74%, C 26%", "motion": "bends C₈H₆N₄ groups"}, {"frequency_cm-1": 1002, "symmetry": "Ag", "relative_intensity": null, "raman_active": true, "kinetic_energy": "H 71%, C 28%", "motion": "bends C₈H₆N₄ groups"}, {"frequency_cm-1": 1004, "symmetry": "Bu (⊥ b)", "relative_intensity": 0, "raman_active": false, "kinetic_energy": "H 72%, C 28%", "motion": "bends C₈H₆N₄ groups"}, {"frequency_cm-1": 1007, "symmetry": "Au (∥ b)", "relative_intensity": 0, "raman_active": false, "kinetic_energy": "H 72%, C 27%", "motion": "bends C₈H₆N₄ groups"}, {"frequency_cm-1": 1010, "symmetry": "Bg", "relative_intensity": null, "raman_active": true, "kinetic_energy": "H 72%, C 27%", "motion": "bends C₈H₆N₄ groups"}, {"frequency_cm-1": 1032, "symmetry": "Au (∥ b)", "relative_intensity": 0, "raman_active": false, "kinetic_energy": "N 60%, C 29%"}, {"frequency_cm-1": 1032, "symmetry": "Bg", "relative_intensity": null, "raman_active": true, "kinetic_energy": "H 64%, C 28%", "motion": "bends C₈H₆N₄ groups"}, {"frequency_cm-1": 1034, "symmetry": "Bu (⊥ b)", "relative_intensity": 2, "raman_active": false, "kinetic_energy": "N 44%, C 29%, H 27%"}, {"frequency_cm-1": 1037, "symmetry": "Ag", "relative_intensity": null, "raman_active": true, "kinetic_energy": "H 63%, C 28%", "motion": "bends C₈H₆N₄ groups"}, {"frequency_cm-1": 1039, "symmetry": "Au (∥ b)", "relative_intensity": 0, "raman_active": false, "kinetic_energy": "H 65%, C 27%", "motion": "bends C₈H₆N₄ groups"}, {"frequency_cm-1": 1039, "symmetry": "Bu (⊥ b)", "relative_intensity": 2, "raman_active": false, "kinetic_energy": "H 49%, C 28%, N 23%", "motion": "bends C₈H₆N₄ groups"}, {"frequency_cm-1": 1041, "symmetry": "Bg", "relative_intensity": null, "raman_active": true, "kinetic_energy": "N 61%, C 29%", "motion": "stretches Mn–N"}, {"frequency_cm-1": 1044, "symmetry": "Ag", "relative_intensity": null, "raman_active": true, "kinetic_energy": "N 60%, C 28%"}, {"frequency_cm-1": 1088, "symmetry": "Bu (⊥ b)", "relative_intensity": 0, "raman_active": false, "kinetic_energy": "C 72%, H 21%", "motion": "bends C₈H₆N₄ groups"}, {"frequency_cm-1": 1090, "symmetry": "Au (∥ b)", "relative_intensity": 0, "raman_active": false, "kinetic_energy": "C 71%, H 22%", "motion": "bends C₈H₆N₄ groups"}, {"frequency_cm-1": 1106, "symmetry": "Bg", "relative_intensity": null, "raman_active": true, "kinetic_energy": "C 53%, H 39%"}, {"frequency_cm-1": 1106, "symmetry": "Ag", "relative_intensity": null, "raman_active": true, "kinetic_energy": "C 53%, H 38%"}, {"frequency_cm-1": 1142, "symmetry": "Bu (⊥ b)", "relative_intensity": 0, "raman_active": false, "kinetic_energy": "H 62%, C 22%, N 16%", "motion": "bends C₈H₆N₄ groups"}, {"frequency_cm-1": 1143, "symmetry": "Au (∥ b)", "relative_intensity": 0, "raman_active": false, "kinetic_energy": "H 62%, C 21%, N 16%", "motion": "bends C₈H₆N₄ groups"}, {"frequency_cm-1": 1159, "symmetry": "Ag", "relative_intensity": null, "raman_active": true, "kinetic_energy": "H 71%", "motion": "bends C₈H₆N₄ groups"}, {"frequency_cm-1": 1160, "symmetry": "Bg", "relative_intensity": null, "raman_active": true, "kinetic_energy": "H 70%, N 15%", "motion": "bends C₈H₆N₄ groups"}, {"frequency_cm-1": 1167, "symmetry": "Au (∥ b)", "relative_intensity": 0, "raman_active": false, "kinetic_energy": "C 64%, H 33%", "motion": "bends C₈H₆N₄ groups"}, {"frequency_cm-1": 1175, "symmetry": "Bu (⊥ b)", "relative_intensity": 0, "raman_active": false, "kinetic_energy": "C 64%, H 34%", "motion": "bends C₈H₆N₄ groups"}, {"frequency_cm-1": 1266, "symmetry": "Bg", "relative_intensity": null, "raman_active": true, "kinetic_energy": "N 42%, C 37%, H 22%", "motion": "stretches C–N antisymmetrically"}, {"frequency_cm-1": 1267, "symmetry": "Ag", "relative_intensity": null, "raman_active": true, "kinetic_energy": "N 42%, C 36%, H 22%", "motion": "stretches C–N antisymmetrically"}, {"frequency_cm-1": 1269, "symmetry": "Bu (⊥ b)", "relative_intensity": 5, "raman_active": false, "kinetic_energy": "H 59%, C 25%, N 16%", "motion": "bends C₈H₆N₄ groups"}, {"frequency_cm-1": 1278, "symmetry": "Au (∥ b)", "relative_intensity": 1, "raman_active": false, "kinetic_energy": "H 56%, C 24%, N 20%", "motion": "bends C₈H₆N₄ groups"}, {"frequency_cm-1": 1315, "symmetry": "Bu (⊥ b)", "relative_intensity": 0, "raman_active": false, "kinetic_energy": "C 60%, N 34%", "motion": "stretches C–N antisymmetrically"}, {"frequency_cm-1": 1317, "symmetry": "Au (∥ b)", "relative_intensity": 0, "raman_active": false, "kinetic_energy": "C 60%, N 30%", "motion": "stretches C–N antisymmetrically"}, {"frequency_cm-1": 1327, "symmetry": "Ag", "relative_intensity": null, "raman_active": true, "kinetic_energy": "C 51%, H 46%"}, {"frequency_cm-1": 1329, "symmetry": "Bg", "relative_intensity": null, "raman_active": true, "kinetic_energy": "C 50%, H 47%"}, {"frequency_cm-1": 1365, "symmetry": "Bg", "relative_intensity": null, "raman_active": true, "kinetic_energy": "H 39%, C 37%, N 24%"}, {"frequency_cm-1": 1367, "symmetry": "Ag", "relative_intensity": null, "raman_active": true, "kinetic_energy": "H 40%, C 36%, N 24%"}, {"frequency_cm-1": 1438, "symmetry": "Bu (⊥ b)", "relative_intensity": 37, "raman_active": false, "kinetic_energy": "N 44%, H 37%, C 20%"}, {"frequency_cm-1": 1438, "symmetry": "Au (∥ b)", "relative_intensity": 3, "raman_active": false, "kinetic_energy": "N 43%, H 37%, C 20%"}, {"frequency_cm-1": 1463, "symmetry": "Au (∥ b)", "relative_intensity": 0, "raman_active": false, "kinetic_energy": "H 49%, C 42%"}, {"frequency_cm-1": 1464, "symmetry": "Bu (⊥ b)", "relative_intensity": 1, "raman_active": false, "kinetic_energy": "H 50%, C 42%", "motion": "bends C₈H₆N₄ groups"}, {"frequency_cm-1": 1481, "symmetry": "Bg", "relative_intensity": null, "raman_active": true, "kinetic_energy": "C 55%, H 35%"}, {"frequency_cm-1": 1482, "symmetry": "Ag", "relative_intensity": null, "raman_active": true, "kinetic_energy": "C 57%, H 34%"}, {"frequency_cm-1": 1492, "symmetry": "Ag", "relative_intensity": null, "raman_active": true, "kinetic_energy": "C 69%, N 15%, H 15%"}, {"frequency_cm-1": 1492, "symmetry": "Bg", "relative_intensity": null, "raman_active": true, "kinetic_energy": "C 70%, N 16%", "motion": "stretches C–N"}, {"frequency_cm-1": 1590, "symmetry": "Ag", "relative_intensity": null, "raman_active": true, "kinetic_energy": "C 65%, N 19%, H 17%", "motion": "stretches C–N"}, {"frequency_cm-1": 1591, "symmetry": "Bg", "relative_intensity": null, "raman_active": true, "kinetic_energy": "C 65%, N 18%, H 17%", "motion": "stretches C–N"}, {"frequency_cm-1": 1596, "symmetry": "Au (∥ b)", "relative_intensity": 6, "raman_active": false, "kinetic_energy": "C 66%, N 19%", "motion": "stretches C–N"}, {"frequency_cm-1": 1597, "symmetry": "Bu (⊥ b)", "relative_intensity": 5, "raman_active": false, "kinetic_energy": "C 66%, N 19%", "motion": "stretches C–N"}, {"frequency_cm-1": 1605, "symmetry": "Bu (⊥ b)", "relative_intensity": 19, "raman_active": false, "kinetic_energy": "C 74%", "motion": "stretches C–C antisymmetrically"}, {"frequency_cm-1": 1607, "symmetry": "Au (∥ b)", "relative_intensity": 5, "raman_active": false, "kinetic_energy": "C 76%, N 15%"}, {"frequency_cm-1": 1626, "symmetry": "Bu (⊥ b)", "relative_intensity": 4, "raman_active": false, "kinetic_energy": "H 90%", "motion": "bends H₂O groups"}, {"frequency_cm-1": 1626, "symmetry": "Ag", "relative_intensity": null, "raman_active": true, "kinetic_energy": "C 75%"}, {"frequency_cm-1": 1627, "symmetry": "Bg", "relative_intensity": null, "raman_active": true, "kinetic_energy": "H 47%, C 42%"}, {"frequency_cm-1": 1628, "symmetry": "Ag", "relative_intensity": null, "raman_active": true, "kinetic_energy": "H 89%", "motion": "bends H₂O groups"}, {"frequency_cm-1": 1633, "symmetry": "Bg", "relative_intensity": null, "raman_active": true, "kinetic_energy": "H 53%, C 37%"}, {"frequency_cm-1": 1635, "symmetry": "Au (∥ b)", "relative_intensity": 13, "raman_active": false, "kinetic_energy": "H 93%", "motion": "bends H₂O groups"}, {"frequency_cm-1": 3160, "symmetry": "Bu (⊥ b)", "relative_intensity": 19, "raman_active": false, "kinetic_energy": "H 92%", "motion": "stretches C–H"}, {"frequency_cm-1": 3160, "symmetry": "Au (∥ b)", "relative_intensity": 0, "raman_active": false, "kinetic_energy": "H 92%", "motion": "stretches C–H"}, {"frequency_cm-1": 3160, "symmetry": "Bg", "relative_intensity": null, "raman_active": true, "kinetic_energy": "H 92%", "motion": "stretches C–H"}, {"frequency_cm-1": 3160, "symmetry": "Ag", "relative_intensity": null, "raman_active": true, "kinetic_energy": "H 92%", "motion": "stretches C–H"}, {"frequency_cm-1": 3170, "symmetry": "Ag", "relative_intensity": null, "raman_active": true, "kinetic_energy": "H 91%", "motion": "stretches C–H"}, {"frequency_cm-1": 3170, "symmetry": "Bg", "relative_intensity": null, "raman_active": true, "kinetic_energy": "H 91%", "motion": "stretches C–H"}, {"frequency_cm-1": 3170, "symmetry": "Bu (⊥ b)", "relative_intensity": 2, "raman_active": false, "kinetic_energy": "H 91%", "motion": "stretches C–H"}, {"frequency_cm-1": 3171, "symmetry": "Au (∥ b)", "relative_intensity": 0, "raman_active": false, "kinetic_energy": "H 91%", "motion": "stretches C–H"}, {"frequency_cm-1": 3187, "symmetry": "Ag", "relative_intensity": null, "raman_active": true, "kinetic_energy": "H 91%", "motion": "stretches C–H"}, {"frequency_cm-1": 3187, "symmetry": "Bg", "relative_intensity": null, "raman_active": true, "kinetic_energy": "H 91%", "motion": "stretches C–H"}, {"frequency_cm-1": 3187, "symmetry": "Bu (⊥ b)", "relative_intensity": 0, "raman_active": false, "kinetic_energy": "H 91%", "motion": "stretches C–H"}, {"frequency_cm-1": 3187, "symmetry": "Au (∥ b)", "relative_intensity": 0, "raman_active": false, "kinetic_energy": "H 91%", "motion": "stretches C–H"}, {"frequency_cm-1": 3575, "symmetry": "Bg", "relative_intensity": null, "raman_active": true, "kinetic_energy": "H 96%", "motion": "stretches O–H symmetrically"}, {"frequency_cm-1": 3577, "symmetry": "Au (∥ b)", "relative_intensity": 33, "raman_active": false, "kinetic_energy": "H 96%", "motion": "stretches O–H symmetrically"}, {"frequency_cm-1": 3580, "symmetry": "Ag", "relative_intensity": null, "raman_active": true, "kinetic_energy": "H 96%", "motion": "stretches O–H symmetrically"}, {"frequency_cm-1": 3580, "symmetry": "Bu (⊥ b)", "relative_intensity": 45, "raman_active": false, "kinetic_energy": "H 96%", "motion": "stretches O–H symmetrically"}, {"frequency_cm-1": 3640, "symmetry": "Bu (⊥ b)", "relative_intensity": 100, "raman_active": false, "kinetic_energy": "H 93%", "motion": "stretches O–H antisymmetrically"}, {"frequency_cm-1": 3640, "symmetry": "Ag", "relative_intensity": null, "raman_active": true, "kinetic_energy": "H 93%", "motion": "stretches O–H antisymmetrically"}, {"frequency_cm-1": 3655, "symmetry": "Bg", "relative_intensity": null, "raman_active": true, "kinetic_energy": "H 93%", "motion": "stretches O–H antisymmetrically"}, {"frequency_cm-1": 3657, "symmetry": "Au (∥ b)", "relative_intensity": 19, "raman_active": false, "kinetic_energy": "H 93%", "motion": "stretches O–H antisymmetrically"}]}, "structure": {"cell": {"a": 17.732, "b": 8.111, "c": 10.029, "beta": 123.63}, "sites": [["Mn", "4e", 0, 0.2083, 0.25], ["C", "8f", 0.044, 0.0356, 0.0242], ["C", "8f", 0.1607, 0.209, 0.1869], ["C", "8f", 0.1618, 0.0445, 0.9936], ["C", "8f", 0.2051, 0.1594, 0.1155], ["O", "8f", 0.0779, 0.2575, 0.7104], ["N", "8f", 0.0807, 0.0167, 0.4469], ["N", "8f", 0.0805, 0.146, 0.143], ["H", "8f", 0.0742, 0.3382, 0.7781], ["H", "8f", 0.0806, 0.3246, 0.6327], ["H", "8f", 0.1892, 0.2994, 0.2826], ["H", "8f", 0.1924, -0.0006, 0.9324], ["H", "8f", 0.2286, 0.2924, 0.8453], ["Br", "8f", 0.1172, 0.4244, 0.4526]], "relaxed_in": "r²SCAN+rVV10", "starting_structure": "a measured one from the Crystallography Open Database"}, "ground_state": {"method": "r²SCAN+rVV10", "program": "dft", "energy_above_hull_meV_per_atom": 198, "magnetic_order": "antiferromagnetic"}, "notes_on_the_results": {"notes": ["The Born charges, as means over directions and each element's atoms, are 2.25 for Mn, 0.33 for C, −1.10 for O, −0.84 for N, 0.30 for H and −1.17 for Br. A line's dipole needn't follow from the mean Born charges, since their principal values run from −0.80 to 0.95 for C, from −1.40 to −0.80 for O, from −1.20 to −0.41 for N, from 0.05 to 0.96 for H and from −1.52 to −0.87 for Br."]}, "run_times": {"this_property": ["r²SCAN+rVV10 finite-difference Γ-point phonons with their ground state, 2 runs (54 atoms, spin-polarised): 51 min (36 k-points) and 7.0 h (144 k-points) on 16 vCPUs.", "r²SCAN+rVV10 single point with Berry-phase polarisation, 82 runs (54 atoms, 5×5×5 k-mesh, spin-polarised): 48 s to 4.5 min each on 16 vCPUs, summing to 3.1 h.", "HSE06 single point (54 atoms, 16 k-points, spin-polarised): 79 s on 16 vCPUs (AMD EPYC).", "HSE06 DFPT permittivity and Born charges with their ground state (54 atoms, 16 k-points, further k-points of its own for the field's response, spin-polarised): 18 min on 32 vCPUs (Intel Xeon).", "Together these used 185 vCPU-hours."]}}